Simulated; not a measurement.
{"formula": "Ba5Pt2Zn5", "space_group": "C2/m", "property": "plasma frequency and Fermi velocity", "method": {"name": "r²SCAN", "program": "The DFT code and BoltzTraP2 26.3.1", "known_error": "In our tests on 28 metals, its plasma frequencies missed the measured ones by 13% in the median and were mostly too high, most of all in the magnets Fe and FeSn, at 1.7 and 2.6 times the measured."}, "notes": ["BoltzTraP2 interpolated the bands from 1139 irreducible k-points. The sums over the Fermi surface are at 300 K, without spin–orbit coupling. The plasma frequency is Drude's, unscreened. All electrons are taken to have one mean free path λ, which isn't calculated. Correlations that make electrons heavier are left out."], "values": {"plasma_frequency_eV": 2.72, "rms_fermi_velocity_1e5_m_per_s": 3.62, "resistivity_times_mean_free_path_1e-16_ohm_m2": 26.2, "lowest_plasma_frequency_eV": 2.46, "highest_plasma_frequency_eV": 2.85, "resistivity_times_mean_free_path_along_best_axis_1e-16_ohm_m2": 23.6, "resistivity_times_mean_free_path_along_worst_axis_1e-16_ohm_m2": 32.3}, "structure": {"cell": {"a": 17.384, "b": 4.421, "c": 12.664, "beta": 129.61}, "sites": [["Ba", "2a", 0, 0, 0], ["Ba", "4i", 0.3101, 0, 0.4228], ["Ba", "4i", 0.3867, 0, 0.1924], ["Pt", "4i", 0.3855, 0, 0.7392], ["Zn", "2c", 0, 0, 0.5], ["Zn", "4i", 0.0738, 0, 0.315], ["Zn", "4i", 0.2944, 0, 0.8381]], "relaxed_in": "r²SCAN", "starting_structure": "a calculated one from the Alexandria database"}, "ground_state": {"method": "r²SCAN", "program": "dft", "energy_above_hull_meV_per_atom": 59, "magnetic_order": "none"}, "notes_on_the_results": {"notes": ["The plasma frequency is 2.85 eV along b, 2.82 at 14° from the normal to the bc plane and 2.46 at 14° from c, with a root mean square of 2.72. On their own k-mesh, these sums have 0.67 states per eV and atom at the Fermi level.", "The resistivity times λ is 23.6 × 10⁻¹⁶ Ω m² along b, 24.3 at 18° from a and 32.3 at 18° from the normal to the ab plane, with a harmonic mean of 26.2."]}, "run_times": {"this_property": ["r²SCAN single point with band energies, 7 runs (12 atoms, 135 k-points): from 13 s (bands at 62 k-points) to 60 s (bands at 1,139 k-points) on 16 vCPUs (AMD EPYC), summing to 3.8 min.", "BoltzTraP2, band interpolation and Boltzmann transport, 4 runs (12 atoms, 7 bands): from 3 s (182 irreducible k-points) to 6 s (1,139 irreducible k-points) on 4 vCPUs (AMD EPYC), summing to 16 s.", "Together these used 61 vCPU-minutes."]}}